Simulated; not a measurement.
{"material": "amorphous Ti₀.₆La₀.₄O₁.₁N₀.₄₇ on GaN", "family": "amorphous insulators on GaN and silicon carbide", "design": {"channel": "GaN", "host": "Ti", "guest": "La", "share": 0.4, "nitrogen": 0.3}, "what": "one periodic stack of amorphous Ti₀.₆La₀.₄O₁.₁N₀.₄₇ and GaN(0001), with two interfaces", "formula": "Ga120La17Ti26H18N143O52", "method": "Quenched from the melt with the learned potential PET-MAD, and partly relaxed in r²SCAN with the channel's inner planes held. The barriers use this stack's line-up, HSE06 edges for the channel, and dielectric-dependent PBE0 edges for the vibrating glass. The channel is two mirrored halves, whose backs are capped with hydrogen and face each other across a gap.", "check_against_measurements": {"summary": "Barriers for holes were compared with 18 photoemission values from three groups, mostly of simple oxides on GaN. A change of insulator within one group's values was 0.63 eV off, against 1.03 eV for predicting no change, but among the metal oxides alone it was hardly better than predicting no change. Barriers for electrons failed the same check (1.6 eV off, no better than no change), and oxynitrides, the interface's own dipole and the other properties are unchecked.", "properties": {"barrier for holes": {"bar": "missed, with an error in a change of 0.63 eV, where 0.5 was allowed and predicting no change gives 1.03", "least_change_taken_as_resolved": "0.65 eV"}}, "failed": {"barrier for electrons": "an error in a change of 1.63 eV, against a bar of 0.50 and 1.60 for predicting no change"}}, "known_limit": "Against 12 measured cases on GaN and SiC, ten of this method's conduction edges were within about 0.8 eV, as often high as low. MgO's was about 3 eV too low, and that of an oxide of Al and Ti 1.5 eV too high. So a change in the barrier for electrons between insulators was no better than predicting none.", "caveats": ["By our own rule, a cell is partly crystallised if its cations' strongest Bragg peak is over half a perfect crystal's. Glassy ones have 0.15 to 0.4 of it, and some lie between.", "The hybrid's gaps of these glasses can miss those of real films by about 2 eV either way. Silica's is 9.9 eV against a measured 8.9 (Afanas'ev and Stesmans, 2000), and MgO's barriers on GaN are 2.3 eV for holes and 0.1 for electrons, against a measured 1.2 and 2.8 (Supardan and colleagues, 2019)."], "against_photoemission": "This very pair wasn't compared. In the check's TiO₂ on GaN, the insulator's conduction edge over the channel's valence edge is 0.53 eV above one group's measured value, and the barrier for holes is 0.34 eV above one group's measured value. Nitrogen moves the valence edge, and this design may miss by another amount.", "quench_ps": 13.8, "partly_crystallised": false, "strongest_bragg_peak_of_the_cations": 0.263, "barriers_ev": {"electrons": 0.713, "holes": -0.143}, "r2scan_gap_at_one_k_point_ev": 2.029, "largest_force_left_ev_angstrom": 0.12, "structure_from_learned_potential": {"lattice_angstrom": [[9.567, 5.524, 0.0], [-9.567, 5.524, 0.0], [0.0, 0.0, 46.425]], "sites_fractional": [["Ga", 0.9981, 0.498, 0.6041], ["Ga", 0.1642, 0.8351, 0.6052], ["Ga", 0.0011, 0.0007, 0.6025], ["Ga", 0.1608, 0.3314, 0.6044], ["Ga", 0.3216, 0.6607, 0.6037], ["Ga", 0.3335, 0.1727, 0.6075], ["Ga", 0.5018, 0.5064, 0.6036], ["Ga", 0.669, 0.8336, 0.604], ["Ga", 0.4988, 0.003, 0.6043], ["Ga", 0.6658, 0.3333, 0.601], ["Ga", 0.8325, 0.6669, 0.6019], ["Ga", 0.8315, 0.1654, 0.6053], ["N", 0.1607, 0.6666, 0.5896], ["N", 0.333, 0.0051, 0.5919], ["N", 0.1684, 0.1696, 0.5909], ["N", 0.3287, 0.4975, 0.5908], ["N", 0.4957, 0.8312, 0.5925], ["N", 0.499, 0.3363, 0.5911], ["N", 0.6672, 0.6688, 0.5889], ["N", 0.8331, 0.0023, 0.59], ["N", 0.666, 0.1648, 0.5898], ["N", 0.8334, 0.4997, 0.5894], ["N", 0.9991, 0.8336, 0.5899], ["N", 0.9959, 0.331, 0.5904], ["Ga", 0.1656, 0.6668, 0.5482], ["Ga", 0.3331, 0.0011, 0.5492], ["Ga", 0.1677, 0.1675, 0.5487], ["Ga", 0.3324, 0.4994, 0.5485], ["Ga", 0.4995, 0.833, 0.549], ["Ga", 0.4988, 0.3332, 0.5486], ["Ga", 0.6667, 0.667, 0.5476], ["Ga", 0.8334, 0.0006, 0.5483], ["Ga", 0.6671, 0.1658, 0.548], ["Ga", 0.8341, 0.5002, 0.5477], ["Ga", 0.0004, 0.8334, 0.548], ["Ga", 0.9993, 0.3328, 0.5484], ["N", 0.0, 0.5, 0.5346], ["N", 0.1667, 0.8333, 0.5346], ["N", 0.0, 0.0, 0.5346], ["N", 0.1667, 0.3333, 0.5346], ["N", 0.3333, 0.6667, 0.5346], ["N", 0.3333, 0.1667, 0.5346], ["N", 0.5, 0.5, 0.5346], ["N", 0.6667, 0.8333, 0.5346], ["N", 0.5, 0.0, 0.5346], ["N", 0.6667, 0.3333, 0.5346], ["N", 0.8333, 0.6667, 0.5346], ["N", 0.8333, 0.1667, 0.5346], ["Ga", 0.0, 0.5, 0.4925], ["Ga", 0.1667, 0.8333, 0.4925], ["Ga", 0.0, 0.0, 0.4925], ["Ga", 0.1667, 0.3333, 0.4925], ["Ga", 0.3333, 0.6667, 0.4925], ["Ga", 0.3333, 0.1667, 0.4925], ["Ga", 0.5, 0.5, 0.4925], ["Ga", 0.6667, 0.8333, 0.4925], ["Ga", 0.5, 0.0, 0.4925], ["Ga", 0.6667, 0.3333, 0.4925], ["Ga", 0.8333, 0.6667, 0.4925], ["Ga", 0.8333, 0.1667, 0.4925], ["N", 0.1667, 0.6667, 0.4787], ["N", 0.3333, 1.0, 0.4787], ["N", 0.1667, 0.1667, 0.4787], ["N", 0.3333, 0.5, 0.4787], ["N", 0.5, 0.8333, 0.4787], ["N", 0.5, 0.3333, 0.4787], ["N", 0.6667, 0.6667, 0.4787], ["N", 0.8333, 1.0, 0.4787], ["N", 0.6667, 0.1667, 0.4787], ["N", 0.8333, 0.5, 0.4787], ["N", 0.0, 0.8333, 0.4787], ["N", 1.0, 0.3333, 0.4787], ["Ga", 0.1667, 0.6667, 0.4365], ["Ga", 0.3333, 1.0, 0.4365], ["Ga", 0.1667, 0.1667, 0.4365], ["Ga", 0.3333, 0.5, 0.4365], ["Ga", 0.5, 0.8333, 0.4365], ["Ga", 0.5, 0.3333, 0.4365], ["Ga", 0.6667, 0.6667, 0.4365], ["Ga", 0.8333, 1.0, 0.4365], ["Ga", 0.6667, 0.1667, 0.4365], ["Ga", 0.8333, 0.5, 0.4365], ["Ga", 0.0, 0.8333, 0.4365], ["Ga", 1.0, 0.3333, 0.4365], ["N", 0.0, 0.5, 0.4227], ["N", 0.1667, 0.8333, 0.4227], ["N", 0.0, 0.0, 0.4227], ["N", 0.1667, 0.3333, 0.4227], ["N", 0.3333, 0.6667, 0.4227], ["N", 0.3333, 0.1667, 0.4227], ["N", 0.5, 0.5, 0.4227], ["N", 0.6667, 0.8333, 0.4227], ["N", 0.5, 0.0, 0.4227], ["N", 0.6667, 0.3333, 0.4227], ["N", 0.8333, 0.6667, 0.4227], ["N", 0.8333, 0.1667, 0.4227], ["Ga", 0.0, 0.5, 0.3806], ["Ga", 0.1667, 0.8333, 0.3806], ["Ga", 0.0, 0.0, 0.3806], ["Ga", 0.1667, 0.3333, 0.3806], ["Ga", 0.3333, 0.6667, 0.3806], ["Ga", 0.3333, 0.1667, 0.3806], ["Ga", 0.5, 0.5, 0.3806], ["Ga", 0.6667, 0.8333, 0.3806], ["Ga", 0.5, 0.0, 0.3806], ["Ga", 0.6667, 0.3333, 0.3806], ["Ga", 0.8333, 0.6667, 0.3806], ["Ga", 0.8333, 0.1667, 0.3806], ["N", 0.1667, 0.6667, 0.3668], ["N", 0.3333, 1.0, 0.3668], ["N", 0.1667, 0.1667, 0.3668], ["N", 0.3333, 0.5, 0.3668], ["N", 0.5, 0.8333, 0.3668], ["N", 0.5, 0.3333, 0.3668], ["N", 0.6667, 0.6667, 0.3668], ["N", 0.8333, 1.0, 0.3668], ["N", 0.6667, 0.1667, 0.3668], ["N", 0.8333, 0.5, 0.3668], ["N", 0.0, 0.8333, 0.3668], ["N", 1.0, 0.3333, 0.3668], ["H", 0.3333, 1.0, 0.3448], ["H", 0.1667, 0.1667, 0.3448], ["H", 0.3333, 0.5, 0.3448], ["H", 0.5, 0.8333, 0.3448], ["H", 0.6667, 0.6667, 0.3448], ["H", 0.6667, 0.1667, 0.3448], ["H", 0.8333, 0.5, 0.3448], ["H", 0.0, 0.8333, 0.3448], ["H", 1.0, 0.3333, 0.3448], ["Ga", 0.0036, 0.4972, 0.0027], ["Ga", 0.168, 0.8301, 0.9996], ["Ga", 0.007, 0.0003, 0.9989], ["Ga", 0.1682, 0.3307, 0.997], ["Ga", 0.3408, 0.6653, 0.9993], ["Ga", 0.343, 0.1832, 0.9998], ["Ga", 0.4873, 0.4794, 0.0], ["Ga", 0.6699, 0.8286, 0.0002], ["Ga", 0.5007, 0.9958, 0.999], ["Ga", 0.6675, 0.329, 0.9991], ["Ga", 0.8325, 0.6574, 0.001], ["Ga", 0.8353, 0.1626, 0.0078], ["N", 0.172, 0.6647, 0.0138], ["N", 0.3346, 0.0049, 0.0116], ["N", 0.1695, 0.1677, 0.0133], ["N", 0.3305, 0.4946, 0.0137], ["N", 0.5042, 0.8324, 0.0139], ["N", 0.5106, 0.331, 0.0167], ["N", 0.6608, 0.6543, 0.0122], ["N", 0.8386, 0.9967, 0.0142], ["N", 0.6682, 0.1643, 0.0138], ["N", 0.8339, 0.4928, 0.0145], ["N", 0.9986, 0.8289, 0.013], ["N", 0.0035, 0.3295, 0.0145], ["Ga", 0.1684, 0.6672, 0.056], ["Ga", 0.3335, 0.0014, 0.055], ["Ga", 0.1672, 0.1674, 0.0555], ["Ga", 0.3328, 0.4992, 0.0556], ["Ga", 0.5002, 0.8331, 0.0558], ["Ga", 0.5013, 0.3331, 0.0573], ["Ga", 0.6652, 0.6641, 0.0554], ["Ga", 0.8342, 0.9977, 0.0569], ["Ga", 0.6649, 0.1668, 0.0566], ["Ga", 0.8325, 0.4986, 0.0564], ["Ga", 0.0002, 0.833, 0.0556], ["Ga", 0.0027, 0.3343, 0.0569], ["N", 0.0, 0.5, 0.0697], ["N", 0.1667, 0.8333, 0.0697], ["N", 0.0, 0.0, 0.0697], ["N", 0.1667, 0.3333, 0.0697], ["N", 0.3333, 0.6667, 0.0697], ["N", 0.3333, 0.1667, 0.0697], ["N", 0.5, 0.5, 0.0697], ["N", 0.6667, 0.8333, 0.0697], ["N", 0.5, 0.0, 0.0697], ["N", 0.6667, 0.3333, 0.0697], ["N", 0.8333, 0.6667, 0.0697], ["N", 0.8333, 0.1667, 0.0697], ["Ga", 0.0, 0.5, 0.1119], ["Ga", 0.1667, 0.8333, 0.1119], ["Ga", 0.0, 0.0, 0.1119], ["Ga", 0.1667, 0.3333, 0.1119], ["Ga", 0.3333, 0.6667, 0.1119], ["Ga", 0.3333, 0.1667, 0.1119], ["Ga", 0.5, 0.5, 0.1119], ["Ga", 0.6667, 0.8333, 0.1119], ["Ga", 0.5, 0.0, 0.1119], ["Ga", 0.6667, 0.3333, 0.1119], ["Ga", 0.8333, 0.6667, 0.1119], ["Ga", 0.8333, 0.1667, 0.1119], ["N", 0.1667, 0.6667, 0.1257], ["N", 0.3333, 1.0, 0.1257], ["N", 0.1667, 0.1667, 0.1257], ["N", 0.3333, 0.5, 0.1257], ["N", 0.5, 0.8333, 0.1257], ["N", 0.5, 0.3333, 0.1257], ["N", 0.6667, 0.6667, 0.1257], ["N", 0.8333, 1.0, 0.1257], ["N", 0.6667, 0.1667, 0.1257], ["N", 0.8333, 0.5, 0.1257], ["N", 0.0, 0.8333, 0.1257], ["N", 1.0, 0.3333, 0.1257], ["Ga", 0.1667, 0.6667, 0.1678], ["Ga", 0.3333, 1.0, 0.1678], ["Ga", 0.1667, 0.1667, 0.1678], ["Ga", 0.3333, 0.5, 0.1678], ["Ga", 0.5, 0.8333, 0.1678], ["Ga", 0.5, 0.3333, 0.1678], ["Ga", 0.6667, 0.6667, 0.1678], ["Ga", 0.8333, 1.0, 0.1678], ["Ga", 0.6667, 0.1667, 0.1678], ["Ga", 0.8333, 0.5, 0.1678], ["Ga", 0.0, 0.8333, 0.1678], ["Ga", 1.0, 0.3333, 0.1678], ["N", 0.0, 0.5, 0.1816], ["N", 0.1667, 0.8333, 0.1816], ["N", 0.0, 0.0, 0.1816], ["N", 0.1667, 0.3333, 0.1816], ["N", 0.3333, 0.6667, 0.1816], ["N", 0.3333, 0.1667, 0.1816], ["N", 0.5, 0.5, 0.1816], ["N", 0.6667, 0.8333, 0.1816], ["N", 0.5, 0.0, 0.1816], ["N", 0.6667, 0.3333, 0.1816], ["N", 0.8333, 0.6667, 0.1816], ["N", 0.8333, 0.1667, 0.1816], ["Ga", 0.0, 0.5, 0.2238], ["Ga", 0.1667, 0.8333, 0.2238], ["Ga", 0.0, 0.0, 0.2238], ["Ga", 0.1667, 0.3333, 0.2238], ["Ga", 0.3333, 0.6667, 0.2238], ["Ga", 0.3333, 0.1667, 0.2238], ["Ga", 0.5, 0.5, 0.2238], ["Ga", 0.6667, 0.8333, 0.2238], ["Ga", 0.5, 0.0, 0.2238], ["Ga", 0.6667, 0.3333, 0.2238], ["Ga", 0.8333, 0.6667, 0.2238], ["Ga", 0.8333, 0.1667, 0.2238], ["N", 0.1667, 0.6667, 0.2376], ["N", 0.3333, 1.0, 0.2376], ["N", 0.1667, 0.1667, 0.2376], ["N", 0.3333, 0.5, 0.2376], ["N", 0.5, 0.8333, 0.2376], ["N", 0.5, 0.3333, 0.2376], ["N", 0.6667, 0.6667, 0.2376], ["N", 0.8333, 1.0, 0.2376], ["N", 0.6667, 0.1667, 0.2376], ["N", 0.8333, 0.5, 0.2376], ["N", 0.0, 0.8333, 0.2376], ["N", 1.0, 0.3333, 0.2376], ["H", 0.3333, 1.0, 0.2595], ["H", 0.1667, 0.1667, 0.2595], ["H", 0.3333, 0.5, 0.2595], ["H", 0.5, 0.8333, 0.2595], ["H", 0.6667, 0.6667, 0.2595], ["H", 0.6667, 0.1667, 0.2595], ["H", 0.8333, 0.5, 0.2595], ["H", 0.0, 0.8333, 0.2595], ["H", 1.0, 0.3333, 0.2595], ["O", 0.1622, 0.5342, 0.8531], ["O", 0.3994, 0.1044, 0.8042], ["O", 0.283, 0.9188, 0.8586], ["Ti", 0.6558, 0.7951, 0.7255], ["La", 0.3745, 0.1595, 0.8553], ["Ti", 0.3879, 0.9325, 0.8028], ["N", 0.8871, 0.4645, 0.9059], ["N", 0.0181, 0.6872, 0.7436], ["Ti", 0.6868, 0.6802, 0.6658], ["O", 0.2813, 0.646, 0.6433], ["N", 0.9471, 0.3796, 0.753], ["O", 0.455, 0.6234, 0.8197], ["La", 0.5533, 0.5541, 0.878], ["La", 0.0159, 0.0865, 0.8163], ["N", 0.7228, 0.4445, 0.7392], ["N", 0.0543, 0.1859, 0.752], ["N", 0.8268, 0.1568, 0.6481], ["Ti", 0.8747, 0.5052, 0.8668], ["Ti", 0.9005, 0.4966, 0.7283], ["N", 0.6587, 0.329, 0.9553], ["O", 0.8176, 0.7569, 0.8795], ["O", 0.4649, 0.3288, 0.9052], ["O", 0.5068, 0.9242, 0.8273], ["N", 0.7649, 0.0058, 0.7388], ["Ti", 0.8671, 0.9881, 0.6629], ["O", 0.8218, 0.0987, 0.7963], ["O", 0.1579, 0.3536, 0.8178], ["La", 0.87, 0.8125, 0.9319], ["La", 0.6304, 0.8415, 0.7964], ["La", 0.4755, 0.8027, 0.6679], ["O", 0.9571, 0.6293, 0.6897], ["O", 0.3637, 0.9944, 0.7344], ["O", 0.5477, 0.6545, 0.6937], ["Ti", 0.2134, 0.4032, 0.864], ["N", 0.523, 0.0039, 0.9591], ["O", 0.308, 0.7744, 0.9103], ["Ti", 0.5387, 0.4103, 0.9396], ["Ti", 0.1408, 0.6775, 0.6628], ["La", 0.3567, 0.3915, 0.6756], ["N", 0.9862, 0.4827, 0.6458], ["O", 0.8546, 0.0701, 0.8529], ["O", 0.9845, 0.4666, 0.9629], ["Ti", 0.9506, 0.7684, 0.7712], ["Ti", 0.6798, 0.1821, 0.6627], ["La", 0.5547, 0.8433, 0.9306], ["N", 0.8275, 0.6138, 0.7956], ["N", 0.362, 0.3732, 0.8481], ["N", 0.1341, 0.0479, 0.8561], ["O", 0.8441, 0.6266, 0.961], ["O", 0.6525, 0.4764, 0.682], ["N", 0.6935, 0.8346, 0.6444], ["O", 0.1425, 0.3279, 0.9574], ["O", 0.5229, 0.0263, 0.6454], ["Ti", 0.7778, 0.8957, 0.8703], ["Ti", 0.0007, 0.3251, 0.6684], ["O", 0.6125, 0.0972, 0.9042], ["O", 0.1628, 0.7972, 0.9609], ["Ti", 0.8267, 0.1652, 0.7614], ["N", 0.9904, 0.6817, 0.8486], ["N", 0.8253, 0.8344, 0.6901], ["O", 0.8251, 0.351, 0.6898], ["O", 0.3393, 0.2006, 0.6471], ["Ti", 0.1052, 0.3722, 0.741], ["Ti", 0.0999, 0.8737, 0.8677], ["O", 0.5097, 0.5447, 0.6423], ["La", 0.2698, 0.1279, 0.7554], ["Ti", 0.8334, 0.6803, 0.8318], ["Ti", 0.5473, 0.0279, 0.7339], ["La", 0.2969, 0.0219, 0.6811], ["O", 0.0352, 0.0115, 0.9597], ["O", 0.3644, 0.6587, 0.9601], ["O", 0.71, 0.8447, 0.962], ["O", 0.4772, 0.911, 0.7711], ["O", 0.8108, 0.6342, 0.6416], ["Ti", 0.9508, 0.0367, 0.7258], ["Ti", 0.9614, 0.7972, 0.7123], ["Ti", 0.5956, 0.3366, 0.709], ["O", 0.8112, 0.9762, 0.9064], ["O", 0.6854, 0.3227, 0.6412], ["O", 0.8091, 0.8376, 0.8269], ["La", 0.1815, 0.5261, 0.9309], ["N", 0.3969, 0.3335, 0.967], ["N", 0.1664, 0.8316, 0.6454], ["O", 0.0791, 0.9415, 0.7859], ["O", 0.4273, 0.3603, 0.7861], ["O", 0.5881, 0.796, 0.8749], ["O", 0.5727, 0.1478, 0.6979], ["O", 0.7125, 0.503, 0.8506], ["O", 0.0978, 0.2944, 0.8932], ["La", 0.3585, 0.7526, 0.8611], ["O", 0.3498, 0.0767, 0.9288], ["O", 0.2295, 0.5099, 0.764], ["N", 0.1006, 0.9821, 0.7138], ["O", 0.9589, 0.1386, 0.6917], ["O", 0.3381, 0.539, 0.8897], ["La", 0.0669, 0.5155, 0.8076], ["O", 0.8742, 0.3691, 0.8463], ["Ti", 0.3555, 0.4388, 0.8108], ["La", 0.1909, 0.179, 0.9294], ["La", 0.2849, 0.7336, 0.7429], ["O", 0.2353, 0.7533, 0.7994], ["O", 0.136, 0.3305, 0.6452], ["La", 0.6487, 0.3746, 0.7857], ["Ti", 0.541, 0.1383, 0.9354], ["O", 0.1258, 0.4205, 0.7007], ["O", 0.2571, 0.7659, 0.6934], ["O", 0.5622, 0.7029, 0.7558], ["O", 0.6632, 0.1817, 0.7598], ["O", 0.0064, 0.0044, 0.6422], ["N", 0.4102, 0.2741, 0.7135], ["La", 0.847, 0.2065, 0.8878], ["Ti", 0.8328, 0.4962, 0.6628], ["N", 0.0933, 0.8778, 0.9077], ["Ti", 0.8454, 0.4746, 0.9442], ["Ti", 0.238, 0.8805, 0.9275], ["N", 0.5257, 0.8697, 0.7157], ["O", 0.607, 0.5909, 0.9278], ["N", 0.8577, 0.8208, 0.7437]]}, "structure_after_r2scan": {"lattice_angstrom": [[9.567, 5.524, 0.0], [-9.567, 5.524, 0.0], [0.0, 0.0, 46.425]], "sites_fractional": [["Ga", 0.9976, 0.4987, 0.605], ["Ga", 0.1642, 0.8363, 0.6055], ["Ga", 0.0009, 0.0018, 0.6024], ["Ga", 0.1621, 0.3326, 0.6047], ["Ga", 0.3209, 0.6612, 0.6038], ["Ga", 0.334, 0.1742, 0.6078], ["Ga", 0.5018, 0.5087, 0.6038], ["Ga", 0.6695, 0.8351, 0.6043], ["Ga", 0.4991, 0.0043, 0.6043], ["Ga", 0.6658, 0.3344, 0.6013], ["Ga", 0.8321, 0.6672, 0.6022], ["Ga", 0.832, 0.1668, 0.6057], ["N", 0.1602, 0.6674, 0.5898], ["N", 0.3332, 0.0064, 0.5919], ["N", 0.1689, 0.1706, 0.591], ["N", 0.3286, 0.4987, 0.5907], ["N", 0.4955, 0.8321, 0.5925], ["N", 0.4994, 0.3382, 0.5912], ["N", 0.6678, 0.6703, 0.589], ["N", 0.8333, 0.0036, 0.59], ["N", 0.6665, 0.1663, 0.5899], ["N", 0.8335, 0.5006, 0.5896], ["N", 0.9988, 0.8343, 0.59], ["N", 0.9971, 0.3325, 0.5907], ["Ga", 0.1653, 0.6668, 0.5484], ["Ga", 0.3331, 0.0013, 0.5494], ["Ga", 0.168, 0.1679, 0.5488], ["Ga", 0.3323, 0.4995, 0.5486], ["Ga", 0.4994, 0.8331, 0.5492], ["Ga", 0.4989, 0.3335, 0.5488], ["Ga", 0.6669, 0.6672, 0.5478], ["Ga", 0.8333, 0.0009, 0.5484], ["Ga", 0.6672, 0.166, 0.5481], ["Ga", 0.8343, 0.5004, 0.548], ["Ga", 0.0003, 0.8333, 0.5482], ["Ga", 0.9995, 0.3331, 0.5488], ["N", 0.0, 0.5, 0.5346], ["N", 0.1667, 0.8333, 0.5346], ["N", 0.0, 0.0, 0.5346], ["N", 0.1667, 0.3333, 0.5346], ["N", 0.3333, 0.6667, 0.5346], ["N", 0.3333, 0.1667, 0.5346], ["N", 0.5, 0.5, 0.5346], ["N", 0.6667, 0.8333, 0.5346], ["N", 0.5, 0.0, 0.5346], ["N", 0.6667, 0.3333, 0.5346], ["N", 0.8333, 0.6667, 0.5346], ["N", 0.8333, 0.1667, 0.5346], ["Ga", 0.0, 0.5, 0.4925], ["Ga", 0.1667, 0.8333, 0.4925], ["Ga", 0.0, 0.0, 0.4925], ["Ga", 0.1667, 0.3333, 0.4925], ["Ga", 0.3333, 0.6667, 0.4925], ["Ga", 0.3333, 0.1667, 0.4925], ["Ga", 0.5, 0.5, 0.4925], ["Ga", 0.6667, 0.8333, 0.4925], ["Ga", 0.5, 0.0, 0.4925], ["Ga", 0.6667, 0.3333, 0.4925], ["Ga", 0.8333, 0.6667, 0.4925], ["Ga", 0.8333, 0.1667, 0.4925], ["N", 0.1667, 0.6667, 0.4787], ["N", 0.3333, 1.0, 0.4787], ["N", 0.1667, 0.1667, 0.4787], ["N", 0.3333, 0.5, 0.4787], ["N", 0.5, 0.8333, 0.4787], ["N", 0.5, 0.3333, 0.4787], ["N", 0.6667, 0.6667, 0.4787], ["N", 0.8333, 1.0, 0.4787], ["N", 0.6667, 0.1667, 0.4787], ["N", 0.8333, 0.5, 0.4787], ["N", 0.0, 0.8333, 0.4787], ["N", 1.0, 0.3333, 0.4787], ["Ga", 0.1667, 0.6667, 0.4365], ["Ga", 0.3333, 1.0, 0.4365], ["Ga", 0.1667, 0.1667, 0.4365], ["Ga", 0.3333, 0.5, 0.4365], ["Ga", 0.5, 0.8333, 0.4365], ["Ga", 0.5, 0.3333, 0.4365], ["Ga", 0.6667, 0.6667, 0.4365], ["Ga", 0.8333, 1.0, 0.4365], ["Ga", 0.6667, 0.1667, 0.4365], ["Ga", 0.8333, 0.5, 0.4365], ["Ga", 0.0, 0.8333, 0.4365], ["Ga", 1.0, 0.3333, 0.4365], ["N", 0.0, 0.5, 0.4227], ["N", 0.1667, 0.8333, 0.4227], ["N", 0.0, 0.0, 0.4227], ["N", 0.1667, 0.3333, 0.4227], ["N", 0.3333, 0.6667, 0.4227], ["N", 0.3333, 0.1667, 0.4227], ["N", 0.5, 0.5, 0.4227], ["N", 0.6667, 0.8333, 0.4227], ["N", 0.5, 0.0, 0.4227], ["N", 0.6667, 0.3333, 0.4227], ["N", 0.8333, 0.6667, 0.4227], ["N", 0.8333, 0.1667, 0.4227], ["Ga", 0.0, 0.5, 0.3806], ["Ga", 0.1667, 0.8333, 0.3806], ["Ga", 0.0, 0.0, 0.3806], ["Ga", 0.1667, 0.3333, 0.3806], ["Ga", 0.3333, 0.6667, 0.3806], ["Ga", 0.3333, 0.1667, 0.3806], ["Ga", 0.5, 0.5, 0.3806], ["Ga", 0.6667, 0.8333, 0.3806], ["Ga", 0.5, 0.0, 0.3806], ["Ga", 0.6667, 0.3333, 0.3806], ["Ga", 0.8333, 0.6667, 0.3806], ["Ga", 0.8333, 0.1667, 0.3806], ["N", 0.1667, 0.6667, 0.3668], ["N", 0.3333, 1.0, 0.3668], ["N", 0.1667, 0.1667, 0.3668], ["N", 0.3333, 0.5, 0.3668], ["N", 0.5, 0.8333, 0.3668], ["N", 0.5, 0.3333, 0.3668], ["N", 0.6667, 0.6667, 0.3668], ["N", 0.8333, 1.0, 0.3668], ["N", 0.6667, 0.1667, 0.3668], ["N", 0.8333, 0.5, 0.3668], ["N", 0.0, 0.8333, 0.3668], ["N", 1.0, 0.3333, 0.3668], ["H", 0.3333, 1.0, 0.3448], ["H", 0.1667, 0.1667, 0.3448], ["H", 0.3333, 0.5, 0.3448], ["H", 0.5, 0.8333, 0.3448], ["H", 0.6667, 0.6667, 0.3448], ["H", 0.6667, 0.1667, 0.3448], ["H", 0.8333, 0.5, 0.3448], ["H", 0.0, 0.8333, 0.3448], ["H", 1.0, 0.3333, 0.3448], ["Ga", 0.0029, 0.4983, 0.0025], ["Ga", 0.1671, 0.8315, 0.9995], ["Ga", 0.0063, 0.0022, 0.9989], ["Ga", 0.1685, 0.3324, 0.9963], ["Ga", 0.3397, 0.666, 0.9991], ["Ga", 0.3424, 0.1857, 0.9988], ["Ga", 0.4867, 0.4811, 0.9995], ["Ga", 0.6688, 0.8294, 0.9999], ["Ga", 0.5016, 0.9976, 0.9993], ["Ga", 0.6662, 0.3305, 0.999], ["Ga", 0.8325, 0.6601, 0.001], ["Ga", 0.8348, 0.1642, 0.007], ["N", 0.1713, 0.6662, 0.0138], ["N", 0.3346, 0.006, 0.0115], ["N", 0.1696, 0.1695, 0.0133], ["N", 0.3301, 0.496, 0.0137], ["N", 0.5034, 0.8328, 0.0141], ["N", 0.5096, 0.3321, 0.0165], ["N", 0.6608, 0.6557, 0.0125], ["N", 0.8375, 0.9981, 0.0142], ["N", 0.6685, 0.1667, 0.0141], ["N", 0.8337, 0.4947, 0.0144], ["N", 0.9988, 0.8309, 0.0133], ["N", 0.0033, 0.3308, 0.0143], ["Ga", 0.1684, 0.6674, 0.0557], ["Ga", 0.3334, 0.0019, 0.0546], ["Ga", 0.1675, 0.1679, 0.0552], ["Ga", 0.3326, 0.4993, 0.0554], ["Ga", 0.5, 0.8329, 0.0557], ["Ga", 0.501, 0.3332, 0.057], ["Ga", 0.6649, 0.664, 0.0551], ["Ga", 0.8341, 0.9981, 0.0565], ["Ga", 0.6652, 0.1672, 0.0564], ["Ga", 0.8323, 0.4987, 0.0561], ["Ga", 0.0001, 0.8333, 0.0555], ["Ga", 0.0027, 0.3343, 0.0565], ["N", 0.0, 0.5, 0.0697], ["N", 0.1667, 0.8333, 0.0697], ["N", 0.0, 0.0, 0.0697], ["N", 0.1667, 0.3333, 0.0697], ["N", 0.3333, 0.6667, 0.0697], ["N", 0.3333, 0.1667, 0.0697], ["N", 0.5, 0.5, 0.0697], ["N", 0.6667, 0.8333, 0.0697], ["N", 0.5, 0.0, 0.0697], ["N", 0.6667, 0.3333, 0.0697], ["N", 0.8333, 0.6667, 0.0697], ["N", 0.8333, 0.1667, 0.0697], ["Ga", 0.0, 0.5, 0.1119], ["Ga", 0.1667, 0.8333, 0.1119], ["Ga", 0.0, 0.0, 0.1119], ["Ga", 0.1667, 0.3333, 0.1119], ["Ga", 0.3333, 0.6667, 0.1119], ["Ga", 0.3333, 0.1667, 0.1119], ["Ga", 0.5, 0.5, 0.1119], ["Ga", 0.6667, 0.8333, 0.1119], ["Ga", 0.5, 0.0, 0.1119], ["Ga", 0.6667, 0.3333, 0.1119], ["Ga", 0.8333, 0.6667, 0.1119], ["Ga", 0.8333, 0.1667, 0.1119], ["N", 0.1667, 0.6667, 0.1257], ["N", 0.3333, 1.0, 0.1257], ["N", 0.1667, 0.1667, 0.1257], ["N", 0.3333, 0.5, 0.1257], ["N", 0.5, 0.8333, 0.1257], ["N", 0.5, 0.3333, 0.1257], ["N", 0.6667, 0.6667, 0.1257], ["N", 0.8333, 1.0, 0.1257], ["N", 0.6667, 0.1667, 0.1257], ["N", 0.8333, 0.5, 0.1257], ["N", 0.0, 0.8333, 0.1257], ["N", 1.0, 0.3333, 0.1257], ["Ga", 0.1667, 0.6667, 0.1678], ["Ga", 0.3333, 1.0, 0.1678], ["Ga", 0.1667, 0.1667, 0.1678], ["Ga", 0.3333, 0.5, 0.1678], ["Ga", 0.5, 0.8333, 0.1678], ["Ga", 0.5, 0.3333, 0.1678], ["Ga", 0.6667, 0.6667, 0.1678], ["Ga", 0.8333, 1.0, 0.1678], ["Ga", 0.6667, 0.1667, 0.1678], ["Ga", 0.8333, 0.5, 0.1678], ["Ga", 0.0, 0.8333, 0.1678], ["Ga", 1.0, 0.3333, 0.1678], ["N", 0.0, 0.5, 0.1816], ["N", 0.1667, 0.8333, 0.1816], ["N", 0.0, 0.0, 0.1816], ["N", 0.1667, 0.3333, 0.1816], ["N", 0.3333, 0.6667, 0.1816], ["N", 0.3333, 0.1667, 0.1816], ["N", 0.5, 0.5, 0.1816], ["N", 0.6667, 0.8333, 0.1816], ["N", 0.5, 0.0, 0.1816], ["N", 0.6667, 0.3333, 0.1816], ["N", 0.8333, 0.6667, 0.1816], ["N", 0.8333, 0.1667, 0.1816], ["Ga", 0.0, 0.5, 0.2238], ["Ga", 0.1667, 0.8333, 0.2238], ["Ga", 0.0, 0.0, 0.2238], ["Ga", 0.1667, 0.3333, 0.2238], ["Ga", 0.3333, 0.6667, 0.2238], ["Ga", 0.3333, 0.1667, 0.2238], ["Ga", 0.5, 0.5, 0.2238], ["Ga", 0.6667, 0.8333, 0.2238], ["Ga", 0.5, 0.0, 0.2238], ["Ga", 0.6667, 0.3333, 0.2238], ["Ga", 0.8333, 0.6667, 0.2238], ["Ga", 0.8333, 0.1667, 0.2238], ["N", 0.1667, 0.6667, 0.2376], ["N", 0.3333, 1.0, 0.2376], ["N", 0.1667, 0.1667, 0.2376], ["N", 0.3333, 0.5, 0.2376], ["N", 0.5, 0.8333, 0.2376], ["N", 0.5, 0.3333, 0.2376], ["N", 0.6667, 0.6667, 0.2376], ["N", 0.8333, 1.0, 0.2376], ["N", 0.6667, 0.1667, 0.2376], ["N", 0.8333, 0.5, 0.2376], ["N", 0.0, 0.8333, 0.2376], ["N", 1.0, 0.3333, 0.2376], ["H", 0.3333, 1.0, 0.2595], ["H", 0.1667, 0.1667, 0.2595], ["H", 0.3333, 0.5, 0.2595], ["H", 0.5, 0.8333, 0.2595], ["H", 0.6667, 0.6667, 0.2595], ["H", 0.6667, 0.1667, 0.2595], ["H", 0.8333, 0.5, 0.2595], ["H", 0.0, 0.8333, 0.2595], ["H", 1.0, 0.3333, 0.2595], ["O", 0.1602, 0.5536, 0.853], ["O", 0.4062, 0.1202, 0.802], ["O", 0.285, 0.9383, 0.861], ["Ti", 0.6547, 0.8001, 0.7252], ["La", 0.3717, 0.1767, 0.8526], ["Ti", 0.3956, 0.9476, 0.801], ["N", 0.8852, 0.4742, 0.9067], ["N", 0.0216, 0.7027, 0.7436], ["Ti", 0.6882, 0.6845, 0.6658], ["O", 0.2778, 0.6472, 0.6431], ["N", 0.9489, 0.3926, 0.7537], ["O", 0.4534, 0.6365, 0.8195], ["La", 0.5465, 0.5621, 0.8767], ["La", 0.0109, 0.1006, 0.8153], ["N", 0.727, 0.4618, 0.7384], ["N", 0.0486, 0.1941, 0.7527], ["N", 0.8294, 0.1622, 0.6482], ["Ti", 0.8755, 0.5179, 0.8673], ["Ti", 0.9034, 0.5106, 0.7286], ["N", 0.6549, 0.3306, 0.9556], ["O", 0.8173, 0.7662, 0.8796], ["O", 0.4465, 0.324, 0.9041], ["O", 0.5071, 0.9381, 0.827], ["N", 0.7619, 0.0207, 0.7372], ["Ti", 0.8678, 0.9919, 0.663], ["O", 0.8131, 0.1038, 0.7955], ["O", 0.1456, 0.3658, 0.8189], ["La", 0.8664, 0.8163, 0.9314], ["La", 0.6323, 0.8501, 0.797], ["La", 0.4737, 0.8017, 0.6674], ["O", 0.9565, 0.6342, 0.6902], ["O", 0.3651, 0.9967, 0.7353], ["O", 0.5487, 0.658, 0.694], ["Ti", 0.2066, 0.4169, 0.8632], ["N", 0.5368, 0.009, 0.96], ["O", 0.3063, 0.7844, 0.911], ["Ti", 0.5287, 0.4063, 0.938], ["Ti", 0.1398, 0.6802, 0.6632], ["La", 0.3692, 0.3963, 0.6765], ["N", 0.9851, 0.4852, 0.6466], ["O", 0.8506, 0.0792, 0.8525], ["O", 0.9814, 0.4685, 0.963], ["Ti", 0.9504, 0.7797, 0.7712], ["Ti", 0.68, 0.1838, 0.6626], ["La", 0.5502, 0.8423, 0.9302], ["N", 0.833, 0.6219, 0.7959], ["N", 0.3535, 0.3862, 0.8469], ["N", 0.131, 0.0613, 0.8557], ["O", 0.8429, 0.6325, 0.9613], ["O", 0.6441, 0.4758, 0.6814], ["N", 0.6948, 0.8408, 0.6446], ["O", 0.1408, 0.3303, 0.957], ["O", 0.5234, 0.0285, 0.6451], ["Ti", 0.7777, 0.9054, 0.8703], ["Ti", 0.0091, 0.325, 0.6691], ["O", 0.6077, 0.1028, 0.9043], ["O", 0.1574, 0.7994, 0.9609], ["Ti", 0.8232, 0.1775, 0.761], ["N", 0.9919, 0.6944, 0.8489], ["N", 0.8229, 0.8377, 0.6899], ["O", 0.8131, 0.3569, 0.6911], ["O", 0.3433, 0.2036, 0.6473], ["Ti", 0.1059, 0.3815, 0.7424], ["Ti", 0.1023, 0.8909, 0.8681], ["O", 0.5089, 0.5547, 0.6421], ["La", 0.2713, 0.1322, 0.7559], ["Ti", 0.8351, 0.6909, 0.8321], ["Ti", 0.5536, 0.0318, 0.7332], ["La", 0.3026, 0.0252, 0.6818], ["O", 0.0309, 0.015, 0.9599], ["O", 0.3609, 0.6607, 0.9601], ["O", 0.705, 0.8409, 0.9619], ["O", 0.4852, 0.9189, 0.7705], ["O", 0.8087, 0.6358, 0.6418], ["Ti", 0.9492, 0.0443, 0.7265], ["Ti", 0.9643, 0.807, 0.7122], ["Ti", 0.6035, 0.3411, 0.7089], ["O", 0.8122, 0.9857, 0.9065], ["O", 0.6858, 0.3249, 0.6412], ["O", 0.812, 0.8488, 0.827], ["La", 0.1776, 0.5288, 0.9299], ["N", 0.3963, 0.3394, 0.9672], ["N", 0.1659, 0.8346, 0.6458], ["O", 0.077, 0.9514, 0.7865], ["O", 0.413, 0.3671, 0.7861], ["O", 0.5877, 0.8058, 0.8749], ["O", 0.5706, 0.1454, 0.6976], ["O", 0.7135, 0.515, 0.8507], ["O", 0.0936, 0.3102, 0.8933], ["La", 0.3576, 0.7678, 0.861], ["O", 0.3506, 0.0824, 0.9346], ["O", 0.2326, 0.5155, 0.7663], ["N", 0.1006, 0.9905, 0.7137], ["O", 0.9623, 0.146, 0.6914], ["O", 0.3353, 0.553, 0.8893], ["La", 0.0592, 0.5339, 0.8079], ["O", 0.873, 0.3818, 0.8465], ["Ti", 0.3443, 0.4536, 0.8092], ["La", 0.1812, 0.1769, 0.9274], ["La", 0.2884, 0.7415, 0.7435], ["O", 0.2385, 0.7719, 0.7988], ["O", 0.1428, 0.3342, 0.6456], ["La", 0.6379, 0.3869, 0.7841], ["Ti", 0.5427, 0.1398, 0.9366], ["O", 0.1269, 0.4255, 0.7016], ["O", 0.2552, 0.7681, 0.6937], ["O", 0.5683, 0.7108, 0.7561], ["O", 0.6613, 0.1942, 0.7585], ["O", 0.0058, 0.0097, 0.6418], ["N", 0.4182, 0.2775, 0.7149], ["La", 0.8412, 0.2133, 0.8871], ["Ti", 0.8323, 0.4983, 0.6633], ["N", 0.0978, 0.9019, 0.9086], ["Ti", 0.8425, 0.4793, 0.9447], ["Ti", 0.2364, 0.8901, 0.9282], ["N", 0.5228, 0.8689, 0.7152], ["O", 0.6061, 0.5872, 0.9266], ["N", 0.8597, 0.8363, 0.7436]]}, "definitions": "The barrier for holes is the channel's valence edge less the insulator's, and that for electrons is the insulator's conduction edge less the channel's. By our own rule, the glass's valence edge passes over one filled level for every 20 anions, which in oxides usually puts it 0.2 to 0.7 eV under the highest, and with nitrogen can put it further. Its conduction edge passes over up to as many empty levels that are spread over fewer than ten atoms.", "run_times": ["r²SCAN and HSE06 on the channel's crystal (4 atoms): 11 s on 16 vCPUs (Intel Xeon).", "melt, quench and vibrations of the glass with PET-MAD, 6 runs (103 atoms): 1,806 to 2,824 s each on 4 vCPUs (AMD EPYC).", "r²SCAN relaxation of the glass in the DFT code, 6 runs (103 atoms): 212 to 596 s each on 16 vCPUs (AMD EPYC, Intel Xeon).", "levels of the glass in the DFT code, once with HSE06 and twice with dielectric-dependent PBE0, 6 runs (103 atoms): 296 to 743 s each on 16 vCPUs (AMD EPYC, Intel Xeon).", "melt and quench of the insulator on the channel with PET-MAD, 10 runs (286 atoms): 671 to 1,709 s each on 16 vCPUs (AMD EPYC, Intel Xeon).", "r²SCAN relaxation of the stack in the DFT code, 10 runs (376 atoms): 395 to 1,137 s each on 16 vCPUs (AMD EPYC, Intel Xeon)."]}